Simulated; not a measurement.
{"formula": "Zr3Nb3Ru10B4", "space_group": "Amm2", "property": "electric field gradients and quadrupole couplings", "method": {"name": "r²SCAN", "program": "dft", "known_error": "In our tests on 74 crystals, 83 quadrupole couplings of various elements lay typically 10% from the measured ones, and within 25% four times in five, though small ones can be far off."}, "notes": ["The gradients are for atoms at rest. Vzz is the tensor's principal value of largest size. A coupling is the size of eQVzz/h, for the isotope's tabulated quadrupole moment Q (Stone, IAEA, INDC(NDS)-0833, 2021). A site's number counts its element's sites in the structure's order."], "caution": "Some of these results are doubtful; see the notes after them.", "values": {"sites": {"Zr1": {"Vzz_1e21_V_per_m2": 3.69, "asymmetry": 0.28, "isotope": "91Zr", "quadrupole_coupling_size_MHz": 15.7, "highest_NQR_line_MHz": 4.64}, "Zr2": {"Vzz_1e21_V_per_m2": 3.74, "asymmetry": 0.69, "isotope": "91Zr", "quadrupole_coupling_size_MHz": 15.9, "highest_NQR_line_MHz": 4.43}, "Nb1": {"Vzz_1e21_V_per_m2": 1.46, "asymmetry": 0.09, "isotope": "93Nb", "quadrupole_coupling_size_MHz": 11.3, "highest_NQR_line_MHz": 1.88}, "Nb2": {"Vzz_1e21_V_per_m2": -1.08, "asymmetry": 0.33, "isotope": "93Nb", "quadrupole_coupling_size_MHz": 8.35, "highest_NQR_line_MHz": 1.38}, "Ru1": {"Vzz_1e21_V_per_m2": -7.25, "asymmetry": 0.99, "isotope": "101Ru", "quadrupole_coupling_size_MHz": 80.6, "highest_NQR_line_MHz": 21.4}, "Ru2": {"Vzz_1e21_V_per_m2": 8.71, "asymmetry": 0.77, "isotope": "101Ru", "quadrupole_coupling_size_MHz": 96.9, "highest_NQR_line_MHz": 26.6}, "Ru3": {"Vzz_1e21_V_per_m2": -4.38, "asymmetry": 0.79, "isotope": "101Ru", "quadrupole_coupling_size_MHz": 48.8, "highest_NQR_line_MHz": 13.4}, "Ru4": {"Vzz_1e21_V_per_m2": -2.6, "asymmetry": 0.73, "isotope": "101Ru", "quadrupole_coupling_size_MHz": 28.9, "highest_NQR_line_MHz": 7.99}, "Ru5": {"Vzz_1e21_V_per_m2": 3.61, "asymmetry": 0.74, "isotope": "101Ru", "quadrupole_coupling_size_MHz": 40.1, "highest_NQR_line_MHz": 11.1}, "Ru6": {"Vzz_1e21_V_per_m2": 1.81, "asymmetry": 0.93, "isotope": "101Ru", "quadrupole_coupling_size_MHz": 20.2, "highest_NQR_line_MHz": 5.39}, "B1": {"Vzz_1e21_V_per_m2": -0.04}, "B2": {"Vzz_1e21_V_per_m2": 0.05, "asymmetry": 0.86, "Vzz_axis": "along c", "isotope": "11B", "quadrupole_coupling_size_MHz": 0.051, "highest_NQR_line_MHz": 0.028}, "B3": {"Vzz_1e21_V_per_m2": 0.05, "asymmetry": 0.65, "Vzz_axis": "at 60° to its shortest bond (to Ru)", "isotope": "11B", "quadrupole_coupling_size_MHz": 0.049, "highest_NQR_line_MHz": 0.026}}}, "structure": {"cell": {"a": 3.076, "b": 13.343, "c": 13.328}, "sites": [["Zr", "2a", 0, 0, 0], ["Zr", "4d", 0, 0.1758, 0.3242], ["Nb", "2a", 0, 0, 0.648], ["Nb", "4d", 0, 0.2497, 0.0745], ["Ru", "2b", 0.5, 0, 0.326], ["Ru", "2b", 0.5, 0, 0.8204], ["Ru", "4e", 0.5, 0.1042, 0.5042], ["Ru", "4e", 0.5, 0.1058, 0.149], ["Ru", "4e", 0.5, 0.1739, 0.7173], ["Ru", "4e", 0.5, 0.1759, 0.9295], ["B", "2a", 0, 0, 0.204], ["B", "2a", 0, 0, 0.447], ["B", "4d", 0, 0.1212, 0.824]], "relaxed_in": "r²SCAN", "starting_structure": "a guess, made by putting other elements into another crystal's structure, and relaxing or resizing it with learned potentials"}, "ground_state": {"method": "r²SCAN", "program": "dft", "energy_above_hull_meV_per_atom": 0, "magnetic_order": "none"}, "notes_on_the_results": {"notes": ["By Löwdin's projections, B1's p orbital along the axis of Vzz holds 0.90 electrons, and the two across it 0.86 each on average; B2's p orbital along the axis of Vzz holds 0.89 electrons, and the two across it 0.87 each on average; B3's p orbital along the axis of Vzz holds 0.88 electrons, and the two across it 0.87 each on average. These counts move charge from anions to cations, so they compare only between sites with like neighbours, and to about 0.03 electron. In our tests an imbalance of under 0.2 electron followed the gradient poorly.", "At Zr1, Zr2, Nb1, Nb2, Ru1, Ru2, Ru3, Ru4, Ru5 and Ru6, a coarser mesh of k-points may change the gradient by up to a quarter, or by 0.04 × 10²¹ V/m² where it is small.", "At B1 the asymmetry comes out as 0.83, with Vzz along b, and 11B's coupling and highest NQR line as 0.037 and 0.021 MHz. Only Vzz is given as a value, and it shows only that the gradient is near zero, since in a metal so small a one may be mostly the k-mesh's noise.", "Where the asymmetry is near 1, Vzz's sign and axis say little."]}, "run_times": {"this_property": ["r²SCAN single point with electric field gradients, 2 runs (20 atoms): 27 s (312 k-points) and 49 s (704 k-points) on 16 vCPUs (AMD EPYC).", "r²SCAN single point (20 atoms, 312 k-points): 40 s on 16 vCPUs (Intel Xeon).", "Together these used 31 vCPU-minutes."]}}